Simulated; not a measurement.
{"formula": "Li2BeH4", "space_group": "P2_1/c", "property": "Seebeck coefficient against doping and temperature", "of": {"carriers": "electrons"}, "method": {"name": "Boltzmann equation at a constant relaxation time, on HSE06's bands with spin–orbit coupling, as our own script fitted them to its levels and r²SCAN's", "program": "The DFT code and BoltzTraP2 26.3.1", "known_error": "In our only tests with gaps over 1 eV in r²SCAN, on three oxides and TiCoSb, whose gaps reach 2.2 eV, it fell short of all 14 measured coefficients, typically by a third. Our checks add no k-points between the lines that a note describes, so a value can occasionally be off by several times what they show, above all where many bands cross near an edge, as in a supercell."}, "notes": ["Each mass is that of one parabolic band with as many electrons and the same conductivity or Seebeck coefficient.", "The values without an axis are for grains of all orientations side by side. In so low a symmetry the axes are the conductivity's principal ones, which are found anew at each doping and temperature.", "While one sign of carrier conducts, the coefficient depends on how the relaxation time changes with energy, and not on its length. The second set of values has scattering in proportion to the density of states, which in doped crystals missed measurements by more, nearly always falling short, and sometimes had the wrong sign.", "The highest power factor is sought among the dopings of 10¹⁷ to 10²¹ per cm³ that give the coefficient the carriers' own sign, and leave the Fermi level within 0.5 eV of the gap.", "Doping only moves the Fermi level in the static crystal's bands, which is crude at 10²¹ per cm³. Phonon drag and polarons are left out, and whether the crystal can be so doped or so heated isn't calculated.", "The remaining notes are on the crystal's structure and ground state.", "The gap in r²SCAN is typically 20 to 30% too narrow, by our tests."], "caution": "The crystal's structure or ground state is in some doubt; see the notes after the results.", "structure": {"cell": {"a": 6.959, "b": 8.258, "c": 8.187, "beta": 92.92}, "sites": [["Li", "4e", 0.0807, 0.073, 0.2943], ["Li", "4e", 0.1822, 0.0749, 0.9414], ["Li", "4e", 0.3422, 0.0902, 0.5906], ["Li", "4e", 0.379, 0.7151, 0.5888], ["Be", "4e", 0.0158, 0.7068, 0.9349], ["Be", "4e", 0.4663, 0.0696, 0.2001], ["H", "4e", 0.0395, 0.1302, 0.7165], ["H", "4e", 0.0517, 0.6248, 0.4093], ["H", "4e", 0.1509, 0.2032, 0.4703], ["H", "4e", 0.1678, 0.6277, 0.027], ["H", "4e", 0.2824, 0.4954, 0.6504], ["H", "4e", 0.4014, 0.0585, 0.8259], ["H", "4e", 0.4733, 0.0921, 0.374], ["H", "4e", 0.4868, 0.717, 0.3781]], "relaxed_in": "r²SCAN", "starting_structure": "a measured one, of the deuterated compound, from the Crystallography Open Database"}, "values": {"net_doping_per_cm3": [1e+18, 1e+19, 1e+20, 1e+21], "seebeck_coefficient_microvolt_per_K": {"300 K": [-450, -257, -98, -26], "600 K": [-548, -351, -170, -54], "900 K": [-610, -413, -224, -84]}, "seebeck_coefficient_with_scattering_by_density_of_states_microvolt_per_K": {"300 K": [-398, -207, -56, 25], "600 K": [-485, -289, -110, 21], "900 K": [-539, -341, -152, 3]}, "seebeck_coefficient_by_axis_microvolt_per_K": {"best conducting": {"300 K": [-454, -260, -101, -22], "600 K": [-552, -356, -174, -42], "900 K": [-610, -413, -223, -66]}, "second": {"300 K": [-448, -254, -94, -26], "600 K": [-541, -345, -163, -61], "900 K": [-604, -407, -220, -96]}, "third": {"300 K": [-444, -251, -93, -38], "600 K": [-545, -349, -172, -78], "900 K": [-619, -422, -237, -113]}}, "conductivity_over_relaxation_time_1e18_per_ohm_m_s": {"300 K": [0.041, 0.4, 3.7, 23], "600 K": [0.036, 0.36, 3.4, 21], "900 K": [0.031, 0.31, 2.9, 18]}, "conductivity_over_relaxation_time_by_axis_1e18_per_ohm_m_s": {"best conducting": {"300 K": [0.062, 0.62, 5.9, 39], "600 K": [0.058, 0.57, 5.5, 34], "900 K": [0.05, 0.49, 4.7, 29]}, "second": {"300 K": [0.036, 0.36, 3.2, 16], "600 K": [0.031, 0.31, 2.8, 16], "900 K": [0.026, 0.26, 2.4, 14]}, "third": {"300 K": [0.023, 0.23, 2.0, 14], "600 K": [0.02, 0.19, 1.8, 13], "900 K": [0.017, 0.17, 1.6, 12]}}, "fermi_level_above_the_conduction_band_bottom_eV": {"300 K": [-0.07, 0.0, 0.1, 0.35], "600 K": [-0.2, -0.08, 0.07, 0.33], "900 K": [-0.36, -0.18, 0.02, 0.3]}, "conductivity_mass_in_electron_masses": {"300 K": [0.7, 0.7, 0.76, 1.2], "600 K": [0.78, 0.78, 0.84, 1.4], "900 K": [0.92, 0.92, 0.98, 1.5]}, "seebeck_mass_in_electron_masses": {"300 K": [0.71, 0.72, 0.75, 0.87], "600 K": [0.76, 0.77, 0.8, 0.92], "900 K": [0.82, 0.83, 0.85, 0.98]}, "highest_power_factor_over_relaxation_time_1e10_W_per_m_K2_s": {"300 K": 3.7, "600 K": 10, "900 K": 17}, "doping_at_that_power_factor_per_cm3": {"300 K": 5e+19, "600 K": 2e+20, "900 K": 3e+20}, "seebeck_coefficient_at_that_power_factor_microvolt_per_K": {"300 K": -135, "600 K": -136, "900 K": -152}, "gap_of_these_bands_eV": 5.66}, "ground_state": {"method": "r²SCAN", "program": "dft", "energy_above_hull_meV_per_atom": 0, "magnetic_order": "none"}, "notes_on_the_results": {"notes": ["The bands are r²SCAN's, corrected by a fit to HSE06's own levels at 47 k-points. Near the edges the fit misses a point that is left out of it by about 1 meV, on average.", "The bands have a gap of 5.66 eV, against a gap of 5.07 eV in r²SCAN with spin–orbit coupling.", "Within 0.3 eV of their bottom, the conduction bands have minima at Γ (one valley).", "The sums count the calculated bands' states within 1.2 eV of the band edges, with BoltzTraP2's limit on the Fermi function's argument (fd._FD_XMAX) set to 60. For the second set, our script finds the mean squared velocity at each energy in bins of 0.005 meV, on up to eight randomly shifted k-meshes.", "BoltzTraP2 interpolated the bands from 473 k-points that symmetry leaves distinct, and misses further points near the edges by about 1 meV. The crystal's lattice planes lie up to 8.3 Å apart, so each k-point near a band edge was put on a line of 12 across the zone, at right angles to those planes. As a check, the sums were repeated with lines of half as many, and with a Fourier series that is smoother from one line to the next, each time with other random shifts. That changes the given tables of Seebeck coefficients and conductivities by 3% or less, with a coefficient's size taken as at least 86 μV/K and at most 500.", "The remaining notes are on the crystal's structure and ground state.", "Learned potentials relaxed some other structures of this formula and put them higher, and DFT didn't calculate them, so one may still be lower."]}, "run_times": {"this_property": ["r²SCAN+SOC single point with band energies, 5 runs (56 atoms, 24 k-points): from 16 s (bands at 6 k-points) to 42 s (bands at 69 k-points) on 16 vCPUs, summing to 2.4 min.", "Gaussian-process model of a hybrid's correction to the bands, 3 runs: 1 to 2 s each on 4 vCPUs (AMD EPYC), summing to 5 s.", "HSE06+SOC single point with band energies, 2 runs (56 atoms, 8 k-points, light settings): 1.8 min (bands at 23 k-points) and 3.2 min (bands at 18 k-points) on 16 vCPUs.", "r²SCAN+SOC single point with band energies, 3 runs (56 atoms, 24 k-points): from 61 s (bands at 100 k-points) to 98 s (bands at 101 k-points) on 16 vCPUs (Intel Xeon), summing to 4.2 min.", "BoltzTraP2, band interpolation and Boltzmann transport, 3 runs (56 atoms, 21 bands): from 21 s to 24 s (both of those: 473 irreducible k-points) on 4 vCPUs (Intel Xeon), summing to 67 s.", "BoltzTraP2, band interpolation and search for valleys (56 atoms, 21 bands, 177 irreducible k-points): 2 s on 4 vCPUs (Intel Xeon).", "Together these used 3.2 vCPU-hours."]}}